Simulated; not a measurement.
{"formula": "Bi2Te3", "space_group": "R-3m", "property": "the elastic constants, and the bulk, shear and Young's moduli", "method": {"name": "small strains, starting from the crystal as relaxed in r²SCAN", "program": "our DFT code", "run_in": "r²SCAN", "as_run": ["Our DFT code strained the relaxed crystal, in r²SCAN."], "by_quantity": ["bulk modulus: r²SCAN, Hill's mean"], "in_general": "The cell is strained slightly along each independent direction, its atoms are relaxed, and the elastic constants are read from the stresses, in the ground state's own method and magnetic order. The moduli are Hill's means for a dense polycrystal at 0 K. They say how a perfect crystal gives at first, and nothing of when it yields or breaks. Our DFT code, VASP or ABINIT gives the forces and stresses, and our own scripts fit the constants to them. Outside our DFT code they also relax the atoms, and they correct VASP's stress for its cutoff."}, "notes": ["Our DFT code strained the relaxed crystal, in r²SCAN."], "caution": "Some of these results are doubtful; see the notes after them.", "structure": {"cell": {"a": 4.417, "c": 32.441}, "sites": [["Bi", "6c", 0, 0, 0.3966], ["Te", "3a", 0, 0, 0], ["Te", "6c", 0, 0, 0.2175]], "relaxed_in": "r²SCAN", "starting_structure": "a measured one from the Crystallography Open Database"}, "values": {"bulk_modulus_in_GPa": 20, "shear_modulus_in_GPa": 13, "Young's_modulus_in_GPa": 32}, "notes_on_the_results": {"notes": ["Elastic constants in GPa (atoms relaxed under strains of about 1%, x along a and y in the plane of a and b): C₁₁ = 61.5, C₁₂ = 15.9, C₁₃ = 10.1, C₃₃ = 17.5, C₄₄ = 9.7, C₁₄ = −5.1.", "A polycrystal, by Hill's mean: bulk modulus 19.8 GPa, shear modulus 13.2 GPa, Young's modulus 32.3 GPa, Poisson's ratio 0.23. The crystal is so anisotropic that the mean is only a rough guide, since Reuss's and Voigt's bounds put the bulk modulus between 16.0 and 23.6 GPa and the shear modulus between 10.9 and 15.4 GPa."]}, "run_times": {"this_calculation": ["Our DFT code, r²SCAN relaxation in a fixed cell for the elastic constants, 5 runs (5 atoms, 392 k-points): from 16 s (3 steps) to 31 s (4 steps) on 16 vCPUs (Intel Xeon), summing to 2.0 min.", "Our DFT code, r²SCAN single point for the elastic constants (5 atoms, 392 k-points): 6 s on 4 vCPUs (Intel Xeon).", "Together these used 33 vCPU-minutes."]}}